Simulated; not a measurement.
{"formula": "GaGeSe", "space_group": "R-3m", "property": "one free layer's structure and bands, and the energy to peel it off the crystal", "method": {"name": "r²SCAN+rVV10, with HSE06 for the gap that is marked so", "program": "dft", "known_error": "In our tests its exfoliation energies lay within the wide scatter of measurements for three crystals and 35% under the one measurement for a fourth, the gaps of 11 monolayers were on average a fifth narrower than tunnelling spectra give on a substrate (which itself narrows them), and the ionisation energies of three dichalcogenides were within 0.15 eV of the usual values on a substrate, so that with the narrow gaps their affinities came out 0.4 to 0.6 eV too large, while wide-gap BN's ionisation energy was 1.5 eV too small. Those tests were all without HSE06."}, "notes": ["The layer's values leave out spin–orbit coupling.", "The shortest contact between the crystal's layers is Se–Se.", "The layer was relaxed with about 14 Å of vacuum between its images, keeping its symmetry, and wasn't tested for distortions or unstable vibrations. Its cell is converged to about 0.3% by its stress, with any steps made between relaxations in fixed cells.", "The space group and the ground state are the bulk crystal's, as are the sizes of the errors in the later notes, though their warnings about the method hold for the layer too."], "caution": "Some of these results are doubtful; see the notes after them.", "structure": {"free_layer": {"layer_group_in_its_standard_setting": "p-3m1", "cell": {"a": 3.865, "b": 3.865, "gamma": 120.0}, "columns": ["element", "x", "y", "height_Å"], "atoms": [["Ga", 0.3333, 0.6667, -2.855], ["Ga", 0.6667, 0.3333, 2.855], ["Ge", 0.3333, 0.6667, -0.434], ["Ge", 0.6667, 0.3333, 0.434], ["Se", 0.0, 0.0, -3.953], ["Se", 0.0, 0.0, 3.953]], "relaxed_in": "r²SCAN+rVV10"}, "bulk_crystal": {"cell": {"a": 3.865, "c": 33.489}, "sites": [["Ga", "6c", 0, 0, 0.2519], ["Ge", "6c", 0, 0, 0.1796], ["Se", "6c", 0, 0, 0.382]], "relaxed_in": "r²SCAN+rVV10", "starting_structure": "a calculated one, made by putting other elements into a structure from the Materials Project or the Crystallography Open Database and relaxing it with the learned potential PET-OMat"}}, "values": {"exfoliation_energy_meV_per_Å2": 15.9, "exfoliation_energy_meV_per_atom": 34, "layer_band_gap_eV": 1.02, "layer_gap_is_direct": true, "layer_valence_top_at": "Γ", "layer_conduction_bottom_at": "Γ", "layer_band_gap_hse06_eV": 1.36, "layer_ionisation_energy_eV": 5.15, "layer_electron_affinity_eV": 4.14, "layer_magnetic_order": "none", "layer_thickness_between_outermost_nuclei_Å": 7.91, "layer_strain_when_freed_percent": 0.0, "layer_spacing_in_the_crystal_Å": 11.16, "shortest_contact_between_layers_Å": 3.95}, "ground_state": {"method": "r²SCAN+rVV10", "program": "dft", "energy_above_hull_meV_per_atom": 8, "magnetic_order": "none"}, "notes_on_the_results": {"notes": ["Where the edges lie is less sure than the gap, since other valleys may come close.", "In HSE06, by the DFT code, at the same positions and without spin–orbit coupling, the layer's gap is 1.36 eV, direct or nearly so. The crystal's gap in HSE06 is 1.02 eV.", "The remaining notes are on the crystal's structure and ground state.", "At its size, the gap in r²SCAN+rVV10 is typically 20 to 40% too narrow, by our tests, and can be under half the real one."]}, "run_times": {"this_property": ["r²SCAN+rVV10 single point, 5 runs (6 atoms): from 8 s (64 k-points, cell with vacuum) to 15 s (256 k-points) on 4 vCPUs (AMD EPYC), summing to 52 s.", "r²SCAN+rVV10 single point (6 atoms, 256 k-points): 8 s on 16 vCPUs (AMD EPYC).", "r²SCAN+rVV10 relaxation in a fixed cell, 2 runs (6 atoms, 64 k-points, cell with vacuum): 8 s (2 steps) and 10 s (4 steps) on 4 vCPUs (AMD EPYC).", "r²SCAN+rVV10 single point with band energies, 6 runs (6 atoms, 36 k-points, cell with vacuum): from 6 s (bands at 8 k-points) to 13 s (bands at 50 k-points) on 4 vCPUs (AMD EPYC), summing to 54 s.", "HSE06 single point with band energies, 2 runs (6 atoms, 98 k-points, bands at 1 k-point): 17 s and 24 s (cell with vacuum) on 16 vCPUs (AMD EPYC).", "Together these used 21 vCPU-minutes."]}}